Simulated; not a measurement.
{"formula": "La2Ti2O5S2", "space_group": "I4/mmm", "property": "point defect", "of": {"defect": "S vacancy"}, "method": {"name": "HSE06 supercell at one k-point, with the atoms held where r²SCAN left them after a search in PBEsol, and corrected for its size", "program": "VASP 6.6.1, with our DFT code for the band gap and the permittivities, and pydefect 0.10.1 for the correction", "known_error": "Seven anion vacancies' levels were 0.5 eV from measured ones on average."}, "notes": ["The remaining notes are on the crystal's structure and ground state.", "The gap in r²SCAN is typically 20 to 30% too narrow, by our tests."], "caution": "Some of these results are doubtful; see the notes after them.", "structure": {"cell": {"a": 3.895, "c": 23.469}, "sites": [["La", "4e", 0, 0, 0.3356], ["Ti", "4e", 0, 0, 0.0763], ["O", "2a", 0, 0, 0], ["O", "8g", 0, 0.5, 0.0942], ["S", "4e", 0, 0, 0.2019]], "relaxed_in": "r²SCAN", "starting_structure": "a calculated one from the Alexandria database"}, "values": {"host_band_gap_eV": 2.07, "stable_charges": [2, 1, 0], "further_charges_may_be_stable": true, "transition_levels": [{"charges": "+2/+1", "above_valence_band_eV": null, "below_conduction_band_eV": null}, {"charges": "+1/0", "above_valence_band_eV": null, "below_conduction_band_eV": null}]}, "ground_state": {"method": "r²SCAN", "program": "our DFT code", "energy_above_hull_meV_per_atom": 6, "magnetic_order": "none"}, "notes_on_the_results": {"notes": ["By its imaginary polar vibration the perfect crystal would distort at 0 K, and these numbers are for the undistorted form.", "Charges from +2 to 0 were calculated, in a supercell of 99 atoms whose images lie 11.7 Å apart. There, at one mean-value k-point, away from Γ, VASP relaxed five defect structures with PBEsol, and then, with r²SCAN, the best at each charge that the defect held. A relaxation stops, often at its first step in the second functional, once it is predicted to gain under 4 meV more in the first or 8 meV in the second, and that gain is counted. One that runs out of steps may have up to 50 meV left. The size correction (after Kumagai and Oba) uses a static permittivity taken as 25 to over 200 by axis. In our DFT code's perturbation theory with r²SCAN a polar vibration is imaginary, at 91i cm⁻¹, so the crystal has no static permittivity of its own, and that vibration is taken as real and very soft.", "VASP then ran HSE06 on two of the defect's structures and on the perfect cell, with the atoms held. Those are the states that were stable in r²SCAN or might become so, and the hybrid hasn't tested any other charge. The valence-band top is the perfect cell's highest level, moved by r²SCAN's step from its k-point to the true top, and the gap of 2.1 eV is HSE06's by our DFT code.", "A carrier is widely spread in the hybrid. In so small a cell its exchange with itself and the size correction then make its level too deep, so that isn't settled.", "As the Fermi level rises through the gap, the defect's charge goes from +2 to +1, then 0. (+2/+1) isn't settled, and came out 2.04 eV above the valence-band top and 0.03 eV below the conduction-band bottom. (+1/0) isn't settled: at a charge of 0, a further electron may well be held like the one before it, but this method can't show by how much. It isn't known whether the defect can turn negative.", "Counting from the valence-band top, the study from r²SCAN's energies, in the same gap, has (+2/+1) shallow, under 0.01 eV from the conduction-band bottom by a hydrogen-like model; (+1/0) shallow, under 0.01 eV from the conduction-band bottom by a hydrogen-like model.", "At a charge of +2, its 5 nearest La (at first 2.89 to 3.14 Å away) move about 0.1 Å outwards, its nearest Ti (at first 2.95 Å away) moves about 0.1 Å outwards, and its 4 nearest O (at first 3.19 Å away) move about 0.15 Å inwards. At a charge of +1, with one unpaired electron and 78% of the atoms' spin on eight Ti, its 5 nearest La (at first 2.89 to 3.14 Å away) move about 0.1 Å outwards, its nearest Ti (at first 2.95 Å away) moves about 0.1 Å outwards, and its 4 nearest O (at first 3.19 Å away) move about 0.15 Å inwards.", "At a charge of +1 a carrier has a wide orbital, which in so small a cell gains up to 0.08 eV too much by exchange with itself, so it may be bound that much less."]}, "run_times": {"this_property": ["Our DFT code, r²SCAN single point (11 atoms, 49 k-points): 7 s on 4 vCPUs (AMD EPYC).", "Our DFT code, HSE06 single point with band energies (11 atoms, 147 k-points, bands at 2 k-points): 83 s on 16 vCPUs (AMD EPYC).", "Our DFT code, r²SCAN single point with band energies (11 atoms, 144 k-points, bands at 4 k-points): 9 s on 4 vCPUs (AMD EPYC).", "Our DFT code, r²SCAN DFPT Γ-point phonons, permittivity and Born charges with their ground state (11 atoms, 128 k-points, further k-points of its own for the field's response): 36 s on 16 vCPUs (AMD EPYC).", "pydefect, finite-size charge corrections, 8 runs: 3 to 6 s each on 4 vCPUs (AMD EPYC), summing to 30 s.", "Its runs, timed or not, include those on the perfect crystal, and the semilocal search for the defect's structures."]}}